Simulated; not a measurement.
{"formula": "Ba3Se4I2", "space_group": "C2/c", "property": "relaxed structure and formation energy", "method": {"name": "r²SCAN+rVV10", "program": "dft", "known_error": "On compounds with a large volume per atom in our tests, it missed measured formation enthalpies by 0.06 eV per atom and volumes by 1.7% on average. Its competing phases and elements may have used any of our builds. Put on one zero, their energies agreed within 0.13 meV per atom in nine of ten, but about one magnetic run in fifty ended in another state."}, "notes": ["A learned potential took the relaxation's first steps, and DFT finished it. No distortion of lower symmetry was looked for, except any that an order of spins or orbitals brings, so the crystal may be unstable against one.", "The values with spin–orbit coupling rest on a further run, with no atom moved. All the others leave it out.", "The hull is built from a list of measured and predicted phases of these elements, in the same method. Most of those were relaxed by a learned potential and then loosely by DFT, which in a few left the potential's cell as it was.", "A label such as Ba1 counts that element's sites, in the structure's order.", "The formation energy is relative to bcc Ba, trigonal Se and solid I₂.", "Our list of phases has no other structure of this formula, so none was compared.", "The gap in r²SCAN+rVV10 is typically 20 to 30% too narrow, by our tests."], "structure": {"cell": {"a": 15.176, "b": 10.429, "c": 8.385, "beta": 103.35}, "sites": [["Ba", "4e", 0, 0.1645, 0.25], ["Ba", "8f", 0.1727, 0.4041, 0.7436], ["Se", "8f", 0.0374, 0.3986, 0.9995], ["Se", "8f", 0.1968, 0.295, 0.3857], ["I", "8f", 0.1325, 0.0983, 0.928]], "relaxed_in": "r²SCAN+rVV10", "before_relaxation": {"source": "a calculated one from the Open Quantum Materials Database", "space_group": "C2/c", "cell": {"a": 15.404, "b": 10.505, "c": 8.496, "beta": 103.9}, "sites": [["Ba", "4e", 0, 0.1654, 0.25], ["Ba", "8f", 0.1724, 0.4022, 0.7429], ["Se", "8f", 0.0377, 0.3984, 0.998], ["Se", "8f", 0.1969, 0.2956, 0.384], ["I", "8f", 0.1304, 0.1011, 0.9319]]}}, "values": {"formation_energy_eV_per_atom": -1.8, "energy_above_hull_meV_per_atom": 0, "cohesive_energy_eV_per_atom": 4.07, "band_gap_eV": 1.91, "gap_is_direct": false, "least_direct_gap_eV": 2.07, "density_g_per_cm3": 5.05, "volume_Å3_per_atom": 35.87, "magnetic_order": "none", "formation_energy_with_spin_orbit_eV_per_atom": -1.794, "band_gap_with_spin_orbit_eV": 1.88, "least_direct_gap_with_spin_orbit_eV": 2.03, "dimensions_of_bonding": 3, "is_polar": false, "nearest_neighbours_Å": {"Se–Se": 2.39, "Ba–Se": 3.23, "Ba–I": 3.52}, "neighbours": {"Ba1": "4 Se (2 at 3.24 and 2 at 3.35 Å) and 4 I (2 at 3.52 and 2 at 3.78 Å)", "Ba2": "6 Se at 3.23 to 3.37 Å and 3 I (1 at 3.54, 1 at 3.66 and 1 at 4.11 Å)", "Se1": "1 Se at 2.40 Å and 4 Ba at 3.27 to 3.37 Å", "Se2": "1 Se at 2.39 Å and 4 Ba at 3.23 to 3.35 Å", "I": "5 Ba at 3.52 to 4.11 Å"}, "lowest_mixture_of_other_formulas": [{"formula": "BaSe3", "space_group": "P-42_1m", "share_of_atoms": 0.444, "formation_energy_eV_per_atom": -1.266, "structure_is_from": "the Materials Project"}, {"formula": "BaI2", "space_group": "Pnma", "share_of_atoms": 0.333, "formation_energy_eV_per_atom": -2.096, "structure_is_from": "the Materials Project"}, {"formula": "BaSe", "space_group": "Fm-3m", "share_of_atoms": 0.222, "formation_energy_eV_per_atom": -2.395, "structure_is_from": "the Materials Project"}], "energy_above_that_mixture_meV_per_atom": -6}, "notes_on_the_results": {"notes": ["Through its 4 Se and 4 I, Ba1 shares faces with 2 Ba, edges with 8 Ba, and corners with 6 Ba. Through its 6 Se and 3 I, Ba2 shares faces with 3 Ba, edges with 9 Ba, and corners with 3 Ba.", "The relaxed crystal is itself among the listed phases, one from OQMD.", "No moments survive from a start with parallel spins.", "The band gap is indirect, from Γ to the zone-boundary point k = (0.5, 0.5, −0.5). The least direct gap lies at Γ. Here k is in the reciprocal axes of the conventional cell."]}, "run_times": {"relaxation_and_ground_state": ["r²SCAN+rVV10 single point (18 atoms, 18 k-points, spin-polarised): 13 s on 16 vCPUs (AMD EPYC).", "r²SCAN+rVV10 single point (18 atoms, 12 k-points): 9 s on 4 vCPUs (AMD EPYC).", "r²SCAN+rVV10 relaxation, 2 runs (18 atoms): 17 s (64 k-points, 2 steps) and 20 s (18 k-points, 6 steps) on 16 vCPUs (AMD EPYC).", "r²SCAN+rVV10 single point with band energies, 2 runs (18 atoms, 18 k-points): 11 s (bands at 20 k-points) and 27 s (bands at 44 k-points) on 16 vCPUs (AMD EPYC).", "r²SCAN+rVV10+SOC single point with band energies (18 atoms, 12 k-points, bands at 11 k-points): 33 s on 16 vCPUs (AMD EPYC).", "Together these used 33 vCPU-minutes."]}}